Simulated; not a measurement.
{"material": "amorphous Hf₅₈Mg₄₂ oxide", "nominal_atomic_percent": {"Hf": 22.48, "Mg": 16.28, "O": 61.24}, "how_its_cells_were_made": "The learned potential PET-MAD-S 1.6 cooled 6 melts of about 98 atoms (starting temperature 4100 to 4400 K) at 90 to 280 K/ps, with its pressure corrected to DFT's, to 45% of their starting temperature, and then to 300 K in a few ps. VASP, in r²SCAN+rVV10 without spin, then relaxed each glass's atoms and volume at 0 K. Springs kept the hot anions from pairing. So fast a quench leaves more disorder than a real glass has, and the composition may really crystallise or unmix.", "cell": "Number 5 of 6. One cell's values scatter about the glass's.", "atoms_in_the_cell": {"Hf": 22, "Mg": 16, "O": 60}, "structure": {"method": "A learned potential's quench, last relaxed in r²SCAN+rVV10 by our DFT code.", "cubic_cell_side_angstrom": 10.424, "positions_angstrom": {"Hf": [[6.53, 3.71, 1.6], [10.35, 2.22, 10.1], [1.8, 9.31, 4.55], [6.09, 2.2, 6.52], [7.3, 6.9, 2.78], [1.78, 6.56, 2.28], [10.1, 4.32, 7.32], [2.37, 6.17, 6.56], [7.0, 5.38, 6.72], [9.6, 9.21, 2.67], [9.92, 7.7, 7.7], [3.18, 3.23, 0.99], [7.92, 10.29, 7.88], [3.3, 8.14, 9.24], [9.32, 1.95, 2.71], [5.0, 0.27, 9.75], [2.06, 0.21, 1.14], [9.97, 6.45, 4.68], [7.25, 7.69, 9.89], [4.11, 10.36, 6.36], [10.14, 1.13, 5.92], [4.42, 4.35, 4.08]], "Mg": [[4.87, 8.88, 1.91], [5.77, 7.9, 7.31], [8.13, 3.7, 4.64], [6.76, 10.11, 4.42], [3.7, 1.54, 3.57], [1.4, 10.26, 8.11], [7.62, 2.87, 8.99], [4.55, 6.09, 1.31], [1.27, 3.78, 3.95], [1.82, 5.33, 9.53], [4.64, 7.38, 4.35], [0.01, 7.94, 0.1], [2.64, 2.96, 6.74], [9.51, 5.11, 0.52], [4.79, 4.99, 8.86], [7.65, 0.42, 0.89]], "O": [[3.69, 1.49, 0.19], [1.68, 3.5, 10.11], [2.0, 2.06, 2.18], [5.41, 8.66, 9.18], [8.71, 8.01, 4.04], [7.59, 2.81, 3.09], [9.03, 6.11, 6.65], [5.79, 10.4, 1.06], [2.85, 10.23, 3.11], [7.34, 2.38, 0.43], [1.84, 0.28, 6.08], [3.1, 4.65, 7.68], [6.02, 3.86, 5.3], [10.02, 2.67, 4.47], [1.2, 8.41, 8.92], [3.47, 9.36, 0.44], [8.09, 0.17, 2.9], [4.75, 2.93, 2.6], [9.14, 6.97, 9.46], [3.33, 5.89, 4.83], [3.57, 7.45, 2.5], [7.88, 9.63, 9.81], [4.94, 4.26, 0.32], [6.04, 7.38, 1.05], [5.98, 9.76, 6.65], [5.2, 1.0, 4.85], [3.44, 10.07, 8.27], [6.41, 6.28, 8.49], [3.71, 7.36, 7.46], [0.4, 5.39, 3.21], [5.9, 6.65, 5.77], [9.9, 3.29, 1.39], [1.26, 0.78, 9.78], [3.57, 8.77, 5.25], [6.07, 8.44, 3.49], [9.83, 0.69, 1.18], [6.16, 3.81, 7.89], [2.93, 4.84, 2.33], [6.4, 1.22, 8.45], [9.95, 9.89, 7.23], [7.73, 5.31, 1.31], [5.65, 5.52, 2.95], [0.89, 8.99, 1.44], [0.68, 2.53, 7.09], [8.19, 5.56, 4.21], [9.04, 1.46, 8.72], [2.95, 3.05, 4.74], [0.83, 4.91, 5.66], [0.85, 7.67, 6.04], [0.06, 0.08, 4.14], [7.92, 8.28, 7.62], [9.43, 4.0, 9.23], [8.0, 1.01, 5.97], [8.62, 7.96, 1.42], [4.21, 1.89, 7.05], [3.44, 6.32, 10.06], [0.77, 7.85, 3.57], [8.34, 3.64, 6.58], [0.78, 5.93, 8.03], [0.8, 6.21, 0.6]]}}, "density": {"method": "The volume that VASP's r²SCAN+rVV10 gave after the learned potential's quench.", "known_error": "It was 4% from the measured density (root mean square) in 45 oxide glasses and dense films.", "g_per_cm3": 7.73}, "thermal_conductivity": {"method": "Calculated by the harmonic theory of Allen and Feldman, in r²SCAN+rVV10 without spin, by our plane-wave PAW DFT code. That relaxed the cell's atoms again at its volume, to 0.003 eV/Å, and found its force constants by perturbation theory, at 500 eV and Γ. They were interpolated to 4×4×4 wavevectors, with the long-ranged forces of the Born charges. A mode's diffusivity sums its couplings to the others by the heat flux, and we gave that sum's delta function a Gaussian's standard deviation of 1.2 meV, which is four spacings of the lower half of the modes. The modes have Bose–Einstein statistics, and the structure is frozen at every temperature. Anharmonicity, the long free paths of sound waves, any electrons' heat and a film's interfaces are left out.", "known_error": "It usually reads low, and it failed its check on films. For about 55 bulk oxide glasses at room temperature, it gave a median 0.8 of the measured value, and 0.65 to 1.1 for eight in ten. About a quarter of those were measured as diffusivities, which we multiplied by our own heat capacities. For 19 oxide and nitride films the median was 0.8 too, but that range was 0.5 to 1.6, and it predicted the changes between one laboratory's films no better than assuming none. In–Zn and In–Ga–Zn oxides read 0.45 to 0.75, and no oxide of Hf or Zr could be checked. Other temperatures are nearly unchecked, and the cold values can be much lower still, as Si₃N₄'s was at 100 K.", "at_300_k_w_per_m_k": 0.895, "along_x_y_and_z_at_300_k_w_per_m_k": [0.871, 0.948, 0.866], "by_temperature_w_per_m_k": {"100 K": 0.403, "150 K": 0.585, "200 K": 0.725, "250 K": 0.825, "300 K": 0.895, "400 K": 0.981, "500 K": 1.03, "600 K": 1.06}}, "dielectric_response": {"method": "Perturbation theory in r²SCAN+rVV10 by our DFT code, on a shifted 2×2×2 mesh, with the ions' part from the harmonic modes at Γ. One soft mode can dominate that part in a cell.", "known_error": "These weren't themselves checked against measurements. In 356 oxide cells both constants were a median 2% above those of a method in VASP, whose static constant erred by about 25% against measured oxides. That one was 1.6 to 1.8 times too high for five of nine films with much La or Zr, and only 0.4 to 0.6 of the four highest measured constants, those of Nb₂O₅, SrTa₂O₆, LaLuO₃ and a bismuth borate.", "electronic_dielectric_constant": 3.94, "static_dielectric_constant": 18.6, "mean_born_charges_e": {"Hf": 4.78, "Mg": 2.14, "O": -2.32}}, "notes_on_the_results": {"remarks": ["1 of the 6 melts showed Bragg peaks at first, and ended amorphous only when cooled again, faster."]}, "run_times": ["r²SCAN+rVV10 relaxation, perturbation theory with a field and Allen–Feldman sums in our DFT code (98 atoms): 689 s on 16 vCPUs (AMD EPYC)."]}